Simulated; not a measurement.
{"formula": "CsMnP", "space_group": "P4/nmm", "property": "refractive index and optical absorption", "method": {"name": "r²SCAN+rVV10 by independent particles, moved to HSE06's gap, without excitons, local fields, phonons or spin–orbit coupling", "program": "dft", "known_error": "We have no test on magnets, and in our tests on 54 other crystals with direct gaps over 1.2 eV, it missed the refractive index measured below the gap by 3% on average."}, "notes": ["In a magnet one shift for all transitions is crude, and those within an ion's own shell, which colour many such crystals, are missing. Local fields would lower the index and the absorption most for light polarised perpendicular to its layers. In our tests on four layered semiconductors, that index less the one within the layers was 0.2 to 0.6 too high, so a large birefringence may be half the real one, and a small one many times too small or of the wrong sign.", "The onsets share the error of HSE06's gap. In our tests on 44 magnetic insulators of 3d metals, HSE06 missed the measured gap, mostly an edge of absorption, by 0.7 eV on average, and was usually too wide.", "The remaining notes are on the crystal's structure and ground state.", "Without a U, the gap in r²SCAN+rVV10 of a compound with moments on an open d shell can be several times too narrow.", "r²SCAN+rVV10 can choose the wrong magnetic order, or give one to a crystal that really has none."], "caution": "Some of these results are doubtful; see the notes after them.", "structure": {"origin_choice": 2, "cell": {"a": 4.223, "c": 8.854}, "sites": [["Cs", "2c", 0.25, 0.25, 0.3483], ["Mn", "2a", 0.75, 0.25, 0], ["P", "2c", 0.25, 0.25, 0.8519]], "relaxed_in": "r²SCAN+rVV10", "starting_structure": "a calculated one from the Materials Project"}, "values": {"refractive_index_at_long_wavelengths": 2.78, "electronic_permittivity": 7.72, "refractive_index_at_589_nm": 3.29, "refractive_index_at_589_nm_by_polarisation": {"across c": 3.38, "along c": 3.11}, "birefringence_at_long_wavelengths": 0.234, "birefringence_at_589_nm": 0.268, "abbe_number": null, "onset_of_direct_absorption_at_1_per_μm_eV": 1.6, "onset_above_band_gap_eV": 0.05, "onset_of_direct_absorption_at_10_per_μm_eV": 2.33, "direct_absorption_at_589_nm_per_μm": 4.8, "efficiency_of_an_ideal_solar_cell_0.5_μm_thick_by_direct_absorption_percent": 29.4}, "ground_state": {"method": "r²SCAN+rVV10", "program": "dft", "energy_above_hull_meV_per_atom": 0, "magnetic_order": "antiferromagnetic"}, "notes_on_the_results": {"notes": ["Every transition is moved up by 0.66 eV, which makes the least direct gap 1.55 eV, as in HSE06. That is also its band gap.", "The transition across r²SCAN+rVV10's least direct gap is weak: its Kane energy 2|p|²/m is 0.39 eV, as a mean over polarisations (0.59 across c and 0.00 along c). That is summed over the 8 transitions within about 0.03 eV of the lowest. The first transition at that point whose mean Kane energy is 1 eV or more lies 0.08 eV higher.", "Some polarisation reaches 1 per μm at 1.58 eV, and at 2.04 eV all of them do, a spread of 0.45 eV. By axis, it is first reached at 1.58 eV across c and 2.04 eV along c.", "Up to 9 eV, the mean ε₂, smoothed by 0.1 eV, has peaks of 10 at 3.2 eV, 8.0 at 3.9 eV and 7.6 at 5.0 eV.", "Light of 589 nm lies above the direct gap, so the index there is the real part of a complex one, which we haven't tested and which can change fast with the wavelength. The mean index rises by 0.1639 from 656 to 486 nm, for an Abbe number of 14.0, which doesn't count, since the crystal absorbs at or near those wavelengths.", "Sunlight (AM1.5G) offers 27.4 mA/cm² above the band gap of 1.55 eV, of which a film 500 nm thick on a mirror, with no reflection at its front, absorbs 25.6. With only the radiative loss of a perfect absorber with that gap, a film's efficiency would be 29.4%.", "The remaining notes are on the crystal's structure and ground state.", "The crystal's relaxation moved far from the starting structure."]}, "run_times": {"this_property": ["HSE06 single point with band energies (24 atoms, 25 k-points, bands at 7 k-points, spin-polarised): 42 s on 32 vCPUs (AMD EPYC).", "r²SCAN+rVV10 single point with independent-particle optics (24 atoms, 72 k-points, 36-point k-mesh for the optics, 270 bands, k·p interpolation between the k-points, spin-polarised): 89 s on 16 vCPUs (AMD EPYC).", "r²SCAN+rVV10 single point with independent-particle optics (24 atoms, 72 k-points, 1 k-point for the optics, 77 empty bands, spin-polarised): 37 s on 16 vCPUs (AMD EPYC).", "Together these used 56 vCPU-minutes."]}}